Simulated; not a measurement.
{"formula": "Gd5In3O", "space_group": "I4/mcm", "property": "surface energy and work function", "of": {"face": "(1 0 1)", "terminations": ["Gd, with InO at 0.42 Å beneath it as cut", "In, with 3 Gd at 0.94 Å beneath it as cut"]}, "method": {"name": "r²SCAN on a slab", "program": "dft", "known_error": "In our r²SCAN tests on four faces of Fe and Ni, work functions were 0.25 to 1.0 eV too low, and Fe's mean surface energy matched measurement; other magnets' are untested."}, "notes": ["The slab was started in the crystal's magnetic order, and no other was tried at the face.", "The surface stress is rough: in our test on one face of a metal, it went from 0.8 to 1.9 N/m with the mesh and the thickness.", "The moments are sizes, for each element's outermost atoms, however deep those lie. Each is within a sphere whose radius is about 0.4 of its atom's shortest bond, so a change in that bond at the face changes the value by that alone.", "The cut breaks 17.6 Gd–In (3.21 to 3.58 Å), 11.8 Gd–Gd (3.52 to 3.84 Å) and 1.5 Gd–O (2.25 Å) bonds per nm², for the two new faces together.", "The slab's two sides differ, so its energy and stress are their means, and any pair of numbers is in the order of the terminations.", "The slab is bare and stoichiometric. A learned potential (PET-OMat, with Tb for Gd) chose its cut and starting positions, from which r²SCAN relaxed it, with its middle held. A reconstruction may have been missed, and no other thickness was tried.", "The remaining notes are on the crystal's structure and ground state.", "r²SCAN can choose the wrong magnetic order in a metal."], "caution": "The crystal's structure or ground state is in some doubt; see the notes after the results.", "structure": {"cell": {"a": 8.217, "c": 14.377}, "sites": [["Gd", "4c", 0, 0, 0], ["Gd", "16l", 0.1541, 0.6541, 0.155], ["In", "4a", 0, 0, 0.25], ["In", "8h", 0.3677, 0.8677, 0], ["O", "4b", 0, 0.5, 0.25]], "relaxed_in": "r²SCAN", "starting_structure": "a guess, made by putting other elements into another crystal's structure, and relaxing or resizing it with learned potentials", "slab": {"atoms": 72, "thickness_A": 14.3, "surface_cell": {"a": 8.22, "b": 16.56, "gamma": 90.0}}}, "values": {"mean_surface_energy_J_per_m2": 1.1, "work_function_eV": [2.95, 3.57], "mean_tensile_surface_stress_averaged_over_directions_N_per_m": 0.4, "outer_atoms_move_out_from_slab_middle_A": [{"Gd": -0.09}, {"In": -0.09}], "moment_within_spheres_of_topmost_atoms_μB": [{"Gd": 6.85}, {"Gd": {"least": 6.94, "greatest": 7.36}}], "their_moment_within_spheres_in_the_crystal_μB": [{"Gd": 6.95}, {"Gd": 7.04}]}, "ground_state": {"method": "r²SCAN", "program": "dft", "energy_above_hull_meV_per_atom": 0, "magnetic_order": "antiferromagnetic"}, "notes_on_the_results": {"notes": ["Another cut of this face gives 1.1 J/m², as the mean of its two sides.", "The remaining notes are on the crystal's structure and ground state.", "In its magnetic order, a distortion shifts atoms by up to 0.01 Å, which is averaged out in the structure that is given."]}, "run_times": {"this_property": ["The learned potential PET-OMat, first guess at the structure, which DFT may not use (36 atoms): 8 s on 4 vCPUs (AMD EPYC).", "The learned potential PET-OMat, screening and relaxations of candidate slabs, 3 runs (at most 96 atoms): from 31 s (1 face) to 2.0 min (6 faces) on 16 vCPUs, summing to 3.5 min.", "r²SCAN relaxation in a fixed cell, 4 runs (72 atoms, spin-polarised, cell with vacuum): from 9.4 min (10 k-points, 6 steps) to 25 min (15 k-points, 9 steps) on 32 vCPUs (AMD EPYC), summing to 59 min.", "r²SCAN relaxation in a fixed cell, 2 runs (36 atoms, 25 k-points, spin-polarised, cell with vacuum): 2.1 min (4 steps) and 7.8 min (6 steps) on 16 vCPUs (AMD EPYC).", "r²SCAN single point, 4 runs (72 atoms, spin-polarised, cell with vacuum): from 11 min (21 k-points) to 34 min (28 k-points) on 32 vCPUs, summing to 95 min.", "r²SCAN single point, 5 runs (36 atoms, spin-polarised): from 1.9 min (245 k-points) to 8.3 min (49 k-points, cell with vacuum) on 16 vCPUs (AMD EPYC), summing to 22 min.", "Together these used 91 vCPU-hours.", "These runs were for 6 cuts of its faces together."]}}